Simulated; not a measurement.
{"material": "amorphous Si₀.₆Sr₀.₄O₁.₆ on 4H-SiC", "family": "amorphous insulators on GaN and silicon carbide", "design": {"channel": "4H-SiC", "host": "Si", "guest": "Sr", "share": 0.4, "nitrogen": 0}, "what": "one periodic stack of amorphous Si₀.₆Sr₀.₄O₁.₆ and 4H-SiC(0001), with two interfaces", "formula": "Sr16C120H24O76Si144", "method": "Quenched from the melt with the learned potential PET-MAD, and partly relaxed in r²SCAN with the channel's inner planes held. The barriers use this stack's line-up, HSE06 edges for the channel, and dielectric-dependent PBE0 edges for the vibrating glass. The channel is two mirrored halves, whose backs are capped with hydrogen and face each other across a gap.", "check_against_measurements": {"summary": "Barriers for holes were compared with 18 photoemission values from three groups, mostly of simple oxides on GaN. A change of insulator within one group's values was 0.63 eV off, against 1.03 eV for predicting no change, but among the metal oxides alone it was hardly better than predicting no change. Barriers for electrons failed the same check (1.6 eV off, no better than no change), and oxynitrides, the interface's own dipole and the other properties are unchecked.", "properties": {"barrier for holes": {"bar": "missed, with an error in a change of 0.63 eV, where 0.5 was allowed and predicting no change gives 1.03", "least_change_taken_as_resolved": "0.65 eV"}}, "failed": {"barrier for electrons": "an error in a change of 1.63 eV, against a bar of 0.50 and 1.60 for predicting no change"}}, "known_limit": "Against 12 measured cases on GaN and SiC, ten of this method's conduction edges were within about 0.8 eV, as often high as low. MgO's was about 3 eV too low, and that of an oxide of Al and Ti 1.5 eV too high. So a change in the barrier for electrons between insulators was no better than predicting none.", "caveats": ["By our own rule, a cell is partly crystallised if its cations' strongest Bragg peak is over half a perfect crystal's. Glassy ones have 0.15 to 0.4 of it, and some lie between.", "The hybrid's gaps of these glasses can miss those of real films by about 2 eV either way. Silica's is 9.9 eV against a measured 8.9 (Afanas'ev and Stesmans, 2000), and MgO's barriers on GaN are 2.3 eV for holes and 0.1 for electrons, against a measured 1.2 and 2.8 (Supardan and colleagues, 2019)."], "against_photoemission": "This very pair wasn't compared. In the check's SiO₂ on 4H-SiC, the insulator's conduction edge over the channel's valence edge is 0.13 eV above one group's measured value, and the barrier for holes is 0.88 eV above one group's measured value. This design may miss by another amount.", "quench_ps": 13.8, "partly_crystallised": false, "strongest_bragg_peak_of_the_cations": 0.177, "barriers_ev": {"electrons": 1.698, "holes": 2.882}, "r2scan_gap_at_one_k_point_ev": 2.652, "largest_force_left_ev_angstrom": 0.064, "structure_from_learned_potential": {"lattice_angstrom": [[9.228, 5.328, 0.0], [-9.228, 5.328, 0.0], [0.0, 0.0, 47.822]], "sites_fractional": [["Si", 0.9995, 0.5021, 0.5725], ["Si", 0.1682, 0.8339, 0.5751], ["Si", 0.0054, 0.0041, 0.5745], ["Si", 0.1673, 0.3305, 0.5726], ["Si", 0.3301, 0.6644, 0.5715], ["Si", 0.3351, 0.1657, 0.5712], ["Si", 0.4987, 0.4979, 0.5716], ["Si", 0.6593, 0.8255, 0.5745], ["Si", 0.5005, 0.9974, 0.5725], ["Si", 0.6715, 0.3414, 0.5721], ["Si", 0.8365, 0.668, 0.5724], ["Si", 0.8255, 0.1693, 0.5752], ["C", 0.1659, 0.6667, 0.5599], ["C", 0.3349, 0.999, 0.56], ["C", 0.1675, 0.1661, 0.5587], ["C", 0.3317, 0.4977, 0.5591], ["C", 0.4991, 0.8309, 0.5593], ["C", 0.5015, 0.3339, 0.5597], ["C", 0.6672, 0.6658, 0.56], ["C", 0.8304, 0.9993, 0.5638], ["C", 0.6645, 0.169, 0.5599], ["C", 0.836, 0.503, 0.5581], ["C", 0.0017, 0.8368, 0.5608], ["C", 0.9983, 0.3315, 0.5615], ["Si", 0.1663, 0.6669, 0.5205], ["Si", 0.3333, 0.9994, 0.5205], ["Si", 0.1664, 0.1661, 0.5199], ["Si", 0.3327, 0.4993, 0.5199], ["Si", 0.5, 0.8329, 0.5202], ["Si", 0.5004, 0.3335, 0.52], ["Si", 0.6669, 0.6669, 0.5204], ["Si", 0.8326, 0.9997, 0.5217], ["Si", 0.6664, 0.1673, 0.5204], ["Si", 0.834, 0.5007, 0.5196], ["Si", 0.0007, 0.8344, 0.521], ["Si", 0.9993, 0.3327, 0.5209], ["C", 0.1667, 0.5, 0.5073], ["C", 0.3333, 0.8333, 0.5073], ["C", 0.1667, 1.0, 0.5073], ["C", 0.3333, 0.3333, 0.5073], ["C", 0.5, 0.6667, 0.5073], ["C", 0.5, 0.1667, 0.5073], ["C", 0.6667, 0.5, 0.5073], ["C", 0.8333, 0.8333, 0.5073], ["C", 0.6667, 1.0, 0.5073], ["C", 0.8333, 0.3333, 0.5073], ["C", 0.0, 0.6667, 0.5073], ["C", 0.0, 0.1667, 0.5073], ["Si", 0.1667, 0.5, 0.4677], ["Si", 0.3333, 0.8333, 0.4677], ["Si", 0.1667, 1.0, 0.4677], ["Si", 0.3333, 0.3333, 0.4677], ["Si", 0.5, 0.6667, 0.4677], ["Si", 0.5, 0.1667, 0.4677], ["Si", 0.6667, 0.5, 0.4677], ["Si", 0.8333, 0.8333, 0.4677], ["Si", 0.6667, 1.0, 0.4677], ["Si", 0.8333, 0.3333, 0.4677], ["Si", 0.0, 0.6667, 0.4677], ["Si", 0.0, 0.1667, 0.4677], ["C", 0.1667, 0.6667, 0.4546], ["C", 0.3333, 0.0, 0.4546], ["C", 0.1667, 0.1667, 0.4546], ["C", 0.3333, 0.5, 0.4546], ["C", 0.5, 0.8333, 0.4546], ["C", 0.5, 0.3333, 0.4546], ["C", 0.6667, 0.6667, 0.4546], ["C", 0.8333, 0.0, 0.4546], ["C", 0.6667, 0.1667, 0.4546], ["C", 0.8333, 0.5, 0.4546], ["C", 0.0, 0.8333, 0.4546], ["C", 0.0, 0.3333, 0.4546], ["Si", 0.1667, 0.6667, 0.4151], ["Si", 0.3333, 0.0, 0.4151], ["Si", 0.1667, 0.1667, 0.4151], ["Si", 0.3333, 0.5, 0.4151], ["Si", 0.5, 0.8333, 0.4151], ["Si", 0.5, 0.3333, 0.4151], ["Si", 0.6667, 0.6667, 0.4151], ["Si", 0.8333, 0.0, 0.4151], ["Si", 0.6667, 0.1667, 0.4151], ["Si", 0.8333, 0.5, 0.4151], ["Si", 0.0, 0.8333, 0.4151], ["Si", 0.0, 0.3333, 0.4151], ["C", 1.0, 0.5, 0.402], ["C", 0.1667, 0.8333, 0.402], ["C", 0.0, 0.0, 0.402], ["C", 0.1667, 0.3333, 0.402], ["C", 0.3333, 0.6667, 0.402], ["C", 0.3333, 0.1667, 0.402], ["C", 0.5, 0.5, 0.402], ["C", 0.6667, 0.8333, 0.402], ["C", 0.5, 1.0, 0.402], ["C", 0.6667, 0.3333, 0.402], ["C", 0.8333, 0.6667, 0.402], ["C", 0.8333, 0.1667, 0.402], ["Si", 1.0, 0.5, 0.3624], ["Si", 0.1667, 0.8333, 0.3624], ["Si", 0.0, 0.0, 0.3624], ["Si", 0.1667, 0.3333, 0.3624], ["Si", 0.3333, 0.6667, 0.3624], ["Si", 0.3333, 0.1667, 0.3624], ["Si", 0.5, 0.5, 0.3624], ["Si", 0.6667, 0.8333, 0.3624], ["Si", 0.5, 1.0, 0.3624], ["Si", 0.6667, 0.3333, 0.3624], ["Si", 0.8333, 0.6667, 0.3624], ["Si", 0.8333, 0.1667, 0.3624], ["C", 0.1667, 0.6667, 0.3493], ["C", 0.3333, 0.0, 0.3493], ["C", 0.1667, 0.1667, 0.3493], ["C", 0.3333, 0.5, 0.3493], ["C", 0.5, 0.8333, 0.3493], ["C", 0.5, 0.3333, 0.3493], ["C", 0.6667, 0.6667, 0.3493], ["C", 0.8333, 0.0, 0.3493], ["C", 0.6667, 0.1667, 0.3493], ["C", 0.8333, 0.5, 0.3493], ["C", 0.0, 0.8333, 0.3493], ["C", 0.0, 0.3333, 0.3493], ["H", 0.1667, 0.6667, 0.3269], ["H", 0.3333, 0.0, 0.3269], ["H", 0.1667, 0.1667, 0.3269], ["H", 0.3333, 0.5, 0.3269], ["H", 0.5, 0.8333, 0.3269], ["H", 0.5, 0.3333, 0.3269], ["H", 0.6667, 0.6667, 0.3269], ["H", 0.8333, 0.0, 0.3269], ["H", 0.6667, 0.1667, 0.3269], ["H", 0.8333, 0.5, 0.3269], ["H", 0.0, 0.8333, 0.3269], ["H", 0.0, 0.3333, 0.3269], ["Si", 0.0048, 0.5076, 0.0005], ["Si", 0.1669, 0.8405, 0.9996], ["Si", 0.9943, 0.0008, 0.9997], ["Si", 0.1621, 0.3309, 0.9967], ["Si", 0.3375, 0.673, 0.9983], ["Si", 0.3359, 0.1689, 0.9999], ["Si", 0.4989, 0.4948, 0.9999], ["Si", 0.6622, 0.8353, 0.0017], ["Si", 0.5009, 0.0038, 0.0], ["Si", 0.6664, 0.3376, 0.0027], ["Si", 0.8299, 0.6706, 0.0006], ["Si", 0.8267, 0.177, 0.9977], ["C", 0.1698, 0.6735, 0.0126], ["C", 0.3328, 0.0027, 0.0132], ["C", 0.1647, 0.166, 0.0114], ["C", 0.331, 0.499, 0.0112], ["C", 0.4993, 0.8362, 0.014], ["C", 0.4988, 0.3331, 0.0148], ["C", 0.6629, 0.6666, 0.0136], ["C", 0.8308, 0.0076, 0.0121], ["C", 0.6663, 0.1717, 0.0141], ["C", 0.8354, 0.5059, 0.0129], ["C", 0.9973, 0.836, 0.0131], ["C", 0.9986, 0.3359, 0.0117], ["Si", 0.1678, 0.6682, 0.0523], ["Si", 0.3332, 0.0004, 0.0525], ["Si", 0.1664, 0.1666, 0.0519], ["Si", 0.3326, 0.4996, 0.0515], ["Si", 0.4995, 0.8334, 0.0528], ["Si", 0.4993, 0.3328, 0.0534], ["Si", 0.6655, 0.6663, 0.0529], ["Si", 0.833, 0.0024, 0.0523], ["Si", 0.6669, 0.1671, 0.053], ["Si", 0.8341, 0.5014, 0.0528], ["Si", 0.9998, 0.834, 0.0527], ["Si", 0.9998, 0.3334, 0.0519], ["C", 0.1667, 0.5, 0.0657], ["C", 0.3333, 0.8333, 0.0657], ["C", 0.1667, 1.0, 0.0657], ["C", 0.3333, 0.3333, 0.0657], ["C", 0.5, 0.6667, 0.0657], ["C", 0.5, 0.1667, 0.0657], ["C", 0.6667, 0.5, 0.0657], ["C", 0.8333, 0.8333, 0.0657], ["C", 0.6667, 1.0, 0.0657], ["C", 0.8333, 0.3333, 0.0657], ["C", 0.0, 0.6667, 0.0657], ["C", 0.0, 0.1667, 0.0657], ["Si", 0.1667, 0.5, 0.1053], ["Si", 0.3333, 0.8333, 0.1053], ["Si", 0.1667, 1.0, 0.1053], ["Si", 0.3333, 0.3333, 0.1053], ["Si", 0.5, 0.6667, 0.1053], ["Si", 0.5, 0.1667, 0.1053], ["Si", 0.6667, 0.5, 0.1053], ["Si", 0.8333, 0.8333, 0.1053], ["Si", 0.6667, 1.0, 0.1053], ["Si", 0.8333, 0.3333, 0.1053], ["Si", 0.0, 0.6667, 0.1053], ["Si", 0.0, 0.1667, 0.1053], ["C", 0.1667, 0.6667, 0.1185], ["C", 0.3333, 0.0, 0.1185], ["C", 0.1667, 0.1667, 0.1185], ["C", 0.3333, 0.5, 0.1185], ["C", 0.5, 0.8333, 0.1185], ["C", 0.5, 0.3333, 0.1185], ["C", 0.6667, 0.6667, 0.1185], ["C", 0.8333, 0.0, 0.1185], ["C", 0.6667, 0.1667, 0.1185], ["C", 0.8333, 0.5, 0.1185], ["C", 0.0, 0.8333, 0.1185], ["C", 0.0, 0.3333, 0.1185], ["Si", 0.1667, 0.6667, 0.158], ["Si", 0.3333, 0.0, 0.158], ["Si", 0.1667, 0.1667, 0.158], ["Si", 0.3333, 0.5, 0.158], ["Si", 0.5, 0.8333, 0.158], ["Si", 0.5, 0.3333, 0.158], ["Si", 0.6667, 0.6667, 0.158], ["Si", 0.8333, 0.0, 0.158], ["Si", 0.6667, 0.1667, 0.158], ["Si", 0.8333, 0.5, 0.158], ["Si", 0.0, 0.8333, 0.158], ["Si", 0.0, 0.3333, 0.158], ["C", 1.0, 0.5, 0.171], ["C", 0.1667, 0.8333, 0.171], ["C", 0.0, 0.0, 0.171], ["C", 0.1667, 0.3333, 0.171], ["C", 0.3333, 0.6667, 0.171], ["C", 0.3333, 0.1667, 0.171], ["C", 0.5, 0.5, 0.171], ["C", 0.6667, 0.8333, 0.171], ["C", 0.5, 1.0, 0.171], ["C", 0.6667, 0.3333, 0.171], ["C", 0.8333, 0.6667, 0.171], ["C", 0.8333, 0.1667, 0.171], ["Si", 1.0, 0.5, 0.2106], ["Si", 0.1667, 0.8333, 0.2106], ["Si", 0.0, 0.0, 0.2106], ["Si", 0.1667, 0.3333, 0.2106], ["Si", 0.3333, 0.6667, 0.2106], ["Si", 0.3333, 0.1667, 0.2106], ["Si", 0.5, 0.5, 0.2106], ["Si", 0.6667, 0.8333, 0.2106], ["Si", 0.5, 1.0, 0.2106], ["Si", 0.6667, 0.3333, 0.2106], ["Si", 0.8333, 0.6667, 0.2106], ["Si", 0.8333, 0.1667, 0.2106], ["C", 0.1667, 0.6667, 0.2238], ["C", 0.3333, 0.0, 0.2238], ["C", 0.1667, 0.1667, 0.2238], ["C", 0.3333, 0.5, 0.2238], ["C", 0.5, 0.8333, 0.2238], ["C", 0.5, 0.3333, 0.2238], ["C", 0.6667, 0.6667, 0.2238], ["C", 0.8333, 0.0, 0.2238], ["C", 0.6667, 0.1667, 0.2238], ["C", 0.8333, 0.5, 0.2238], ["C", 0.0, 0.8333, 0.2238], ["C", 0.0, 0.3333, 0.2238], ["H", 0.1667, 0.6667, 0.2462], ["H", 0.3333, 0.0, 0.2462], ["H", 0.1667, 0.1667, 0.2462], ["H", 0.3333, 0.5, 0.2462], ["H", 0.5, 0.8333, 0.2462], ["H", 0.5, 0.3333, 0.2462], ["H", 0.6667, 0.6667, 0.2462], ["H", 0.8333, 0.0, 0.2462], ["H", 0.6667, 0.1667, 0.2462], ["H", 0.8333, 0.5, 0.2462], ["H", 0.0, 0.8333, 0.2462], ["H", 0.0, 0.3333, 0.2462], ["O", 0.7965, 0.1792, 0.6092], ["O", 0.14, 0.6025, 0.7411], ["O", 0.8363, 0.7406, 0.7052], ["O", 0.1733, 0.312, 0.607], ["O", 0.9991, 0.6906, 0.926], ["O", 0.8363, 0.8224, 0.7575], ["Sr", 0.7844, 0.2041, 0.771], ["Si", 0.7224, 0.2448, 0.9391], ["O", 0.8315, 0.5044, 0.6532], ["Si", 0.8462, 0.5142, 0.6205], ["O", 0.2228, 0.388, 0.7851], ["O", 0.9617, 0.9769, 0.9649], ["Si", 0.8149, 0.8299, 0.953], ["O", 0.6057, 0.9848, 0.7995], ["O", 0.1488, 0.3136, 0.963], ["O", 0.6039, 0.7435, 0.7261], ["O", 0.9569, 0.255, 0.8135], ["Si", 0.7557, 0.1978, 0.8778], ["O", 0.2353, 0.9884, 0.8143], ["Sr", 0.3295, 0.2313, 0.7951], ["Sr", 0.3995, 0.6046, 0.8524], ["O", 0.1662, 0.4106, 0.8385], ["O", 0.49, 0.5048, 0.6063], ["Si", 0.5069, 0.3069, 0.9496], ["Sr", 0.1406, 0.9442, 0.8612], ["Si", 0.0215, 0.2461, 0.8461], ["O", 0.3541, 0.6873, 0.9651], ["Sr", 0.302, 0.9194, 0.6494], ["O", 0.6228, 0.7853, 0.6087], ["O", 0.1246, 0.5457, 0.9151], ["Si", 0.0865, 0.8905, 0.7982], ["O", 0.1262, 0.973, 0.9151], ["O", 0.126, 0.4603, 0.6649], ["O", 0.5387, 0.3509, 0.7032], ["O", 0.093, 0.7727, 0.7763], ["O", 0.4192, 0.2349, 0.8683], ["O", 0.3279, 0.4882, 0.6995], ["O", 0.4434, 0.6052, 0.6519], ["O", 0.1622, 0.7225, 0.87], ["Sr", 0.963, 0.2043, 0.6529], ["Sr", 0.7473, 0.5873, 0.9045], ["Si", 0.4736, 0.8075, 0.7998], ["O", 0.3202, 0.7293, 0.678], ["O", 0.0139, 0.5203, 0.9665], ["O", 0.0865, 0.5353, 0.7955], ["Sr", 0.0419, 0.1425, 0.92], ["O", 0.5178, 0.1339, 0.8297], ["Si", 0.4165, 0.3605, 0.8886], ["O", 0.9504, 0.8053, 0.8186], ["O", 0.8366, 0.4101, 0.925], ["O", 0.7402, 0.1486, 0.9106], ["O", 0.2765, 0.8373, 0.9191], ["O", 0.9804, 0.5023, 0.6065], ["Si", 0.2916, 0.5655, 0.6743], ["Si", 0.9663, 0.9943, 0.7525], ["O", 0.9251, 0.27, 0.8699], ["O", 0.0789, 0.0161, 0.7778], ["Sr", 0.2678, 0.2413, 0.7054], ["Si", 0.558, 0.009, 0.8319], ["O", 0.3594, 0.1854, 0.9655], ["Si", 0.5681, 0.3724, 0.7365], ["O", 0.5159, 0.014, 0.9674], ["O", 0.431, 0.8374, 0.8324], ["O", 0.177, 0.8362, 0.6079], ["O", 0.6677, 0.0496, 0.8582], ["O", 0.34, 0.7602, 0.7784], ["O", 0.3303, 0.1745, 0.6056], ["Si", 0.1453, 0.857, 0.9322], ["O", 0.258, 0.333, 0.8943], ["Sr", 0.5554, 0.3756, 0.6537], ["O", 0.9136, 0.9806, 0.6769], ["Sr", 0.5299, 0.8869, 0.931], ["O", 0.8102, 0.1996, 0.9628], ["O", 0.0486, 0.119, 0.8535], ["O", 0.4097, 0.3334, 0.7497], ["Sr", 0.0358, 0.6116, 0.6923], ["O", 0.3392, 0.6522, 0.6057], ["O", 0.6977, 0.032, 0.6527], ["Si", 0.472, 0.6388, 0.619], ["O", 0.0528, 0.9955, 0.7234], ["O", 0.5261, 0.6925, 0.801], ["O", 0.6751, 0.5523, 0.7456], ["O", 0.6452, 0.2954, 0.7517], ["O", 0.6646, 0.3461, 0.9678], ["Sr", 0.3701, 0.562, 0.7469], ["O", 0.0395, 0.0365, 0.6088], ["Si", 0.9964, 0.5396, 0.9342], ["Sr", 0.6404, 0.8324, 0.6793], ["O", 0.6745, 0.8323, 0.967], ["O", 0.5832, 0.3987, 0.8244], ["O", 0.5345, 0.5146, 0.8751], ["O", 0.8406, 0.6533, 0.6065], ["O", 0.5172, 0.9879, 0.6063], ["Si", 0.1935, 0.1778, 0.6204], ["O", 0.6934, 0.3757, 0.606], ["O", 0.382, 0.695, 0.8959], ["O", 0.5602, 0.2075, 0.9294], ["O", 0.2193, 0.198, 0.653], ["O", 0.5501, 0.1601, 0.6449], ["Si", 0.1147, 0.4047, 0.805], ["O", 0.5067, 0.4646, 0.9663], ["O", 0.162, 0.8606, 0.9658], ["O", 0.8208, 0.6894, 0.966], ["O", 0.6961, 0.3076, 0.8683], ["O", 0.9122, 0.1064, 0.75], ["Si", 0.732, 0.7132, 0.7326], ["Sr", 0.3309, 0.5036, 0.9353], ["Si", 0.2332, 0.7008, 0.8969], ["O", 0.4914, 0.3835, 0.92], ["Si", 0.9794, 0.8988, 0.6941], ["O", 0.095, 0.8619, 0.6809], ["Sr", 0.7269, 0.6308, 0.7994], ["Si", 0.5599, 0.2825, 0.8475], ["O", 0.7936, 0.8261, 0.9203], ["Si", 0.1591, 0.6677, 0.7716], ["Si", 0.6398, 0.0974, 0.6296]]}, "structure_after_r2scan": {"lattice_angstrom": [[9.228, 5.328, 0.0], [-9.228, 5.328, 0.0], [0.0, 0.0, 47.822]], "sites_fractional": [["Si", 0.9998, 0.5007, 0.5726], ["Si", 0.1684, 0.8328, 0.5752], ["Si", 0.0048, 0.0023, 0.5744], ["Si", 0.1676, 0.3294, 0.5728], ["Si", 0.3302, 0.6631, 0.5717], ["Si", 0.3354, 0.1644, 0.5713], ["Si", 0.4989, 0.4964, 0.5714], ["Si", 0.6593, 0.8238, 0.5745], ["Si", 0.5006, 0.9962, 0.5726], ["Si", 0.6712, 0.3394, 0.5723], ["Si", 0.8361, 0.6664, 0.5725], ["Si", 0.8259, 0.1672, 0.5753], ["C", 0.1661, 0.6654, 0.5601], ["C", 0.3351, 0.9981, 0.5601], ["C", 0.1675, 0.165, 0.5588], ["C", 0.3316, 0.4966, 0.5591], ["C", 0.4989, 0.8299, 0.5595], ["C", 0.5015, 0.3325, 0.5597], ["C", 0.6674, 0.6646, 0.5599], ["C", 0.8304, 0.9979, 0.5638], ["C", 0.6649, 0.1677, 0.5601], ["C", 0.8359, 0.5014, 0.5583], ["C", 0.0013, 0.8352, 0.5609], ["C", 0.9986, 0.3304, 0.5618], ["Si", 0.1664, 0.6667, 0.5206], ["Si", 0.3334, 0.9992, 0.5206], ["Si", 0.1666, 0.166, 0.52], ["Si", 0.3325, 0.499, 0.52], ["Si", 0.4998, 0.8326, 0.5203], ["Si", 0.5005, 0.3332, 0.5201], ["Si", 0.6671, 0.6667, 0.5204], ["Si", 0.8324, 0.9992, 0.5217], ["Si", 0.6664, 0.1671, 0.5206], ["Si", 0.8339, 0.5004, 0.5198], ["Si", 0.0006, 0.834, 0.5211], ["Si", 0.9994, 0.3324, 0.5211], ["C", 0.1667, 0.5, 0.5073], ["C", 0.3333, 0.8333, 0.5073], ["C", 0.1667, 1.0, 0.5073], ["C", 0.3333, 0.3333, 0.5073], ["C", 0.5, 0.6667, 0.5073], ["C", 0.5, 0.1667, 0.5073], ["C", 0.6667, 0.5, 0.5073], ["C", 0.8333, 0.8333, 0.5073], ["C", 0.6667, 1.0, 0.5073], ["C", 0.8333, 0.3333, 0.5073], ["C", 0.0, 0.6667, 0.5073], ["C", 0.0, 0.1667, 0.5073], ["Si", 0.1667, 0.5, 0.4677], ["Si", 0.3333, 0.8333, 0.4677], ["Si", 0.1667, 1.0, 0.4677], ["Si", 0.3333, 0.3333, 0.4677], ["Si", 0.5, 0.6667, 0.4677], ["Si", 0.5, 0.1667, 0.4677], ["Si", 0.6667, 0.5, 0.4677], ["Si", 0.8333, 0.8333, 0.4677], ["Si", 0.6667, 1.0, 0.4677], ["Si", 0.8333, 0.3333, 0.4677], ["Si", 0.0, 0.6667, 0.4677], ["Si", 0.0, 0.1667, 0.4677], ["C", 0.1667, 0.6667, 0.4546], ["C", 0.3333, 0.0, 0.4546], ["C", 0.1667, 0.1667, 0.4546], ["C", 0.3333, 0.5, 0.4546], ["C", 0.5, 0.8333, 0.4546], ["C", 0.5, 0.3333, 0.4546], ["C", 0.6667, 0.6667, 0.4546], ["C", 0.8333, 0.0, 0.4546], ["C", 0.6667, 0.1667, 0.4546], ["C", 0.8333, 0.5, 0.4546], ["C", 0.0, 0.8333, 0.4546], ["C", 0.0, 0.3333, 0.4546], ["Si", 0.1667, 0.6667, 0.4151], ["Si", 0.3333, 0.0, 0.4151], ["Si", 0.1667, 0.1667, 0.4151], ["Si", 0.3333, 0.5, 0.4151], ["Si", 0.5, 0.8333, 0.4151], ["Si", 0.5, 0.3333, 0.4151], ["Si", 0.6667, 0.6667, 0.4151], ["Si", 0.8333, 0.0, 0.4151], ["Si", 0.6667, 0.1667, 0.4151], ["Si", 0.8333, 0.5, 0.4151], ["Si", 0.0, 0.8333, 0.4151], ["Si", 0.0, 0.3333, 0.4151], ["C", 1.0, 0.5, 0.402], ["C", 0.1667, 0.8333, 0.402], ["C", 0.0, 0.0, 0.402], ["C", 0.1667, 0.3333, 0.402], ["C", 0.3333, 0.6667, 0.402], ["C", 0.3333, 0.1667, 0.402], ["C", 0.5, 0.5, 0.402], ["C", 0.6667, 0.8333, 0.402], ["C", 0.5, 1.0, 0.402], ["C", 0.6667, 0.3333, 0.402], ["C", 0.8333, 0.6667, 0.402], ["C", 0.8333, 0.1667, 0.402], ["Si", 1.0, 0.5, 0.3624], ["Si", 0.1667, 0.8333, 0.3624], ["Si", 0.0, 0.0, 0.3624], ["Si", 0.1667, 0.3333, 0.3624], ["Si", 0.3333, 0.6667, 0.3624], ["Si", 0.3333, 0.1667, 0.3624], ["Si", 0.5, 0.5, 0.3624], ["Si", 0.6667, 0.8333, 0.3624], ["Si", 0.5, 1.0, 0.3624], ["Si", 0.6667, 0.3333, 0.3624], ["Si", 0.8333, 0.6667, 0.3624], ["Si", 0.8333, 0.1667, 0.3624], ["C", 0.1667, 0.6667, 0.3493], ["C", 0.3333, 0.0, 0.3493], ["C", 0.1667, 0.1667, 0.3493], ["C", 0.3333, 0.5, 0.3493], ["C", 0.5, 0.8333, 0.3493], ["C", 0.5, 0.3333, 0.3493], ["C", 0.6667, 0.6667, 0.3493], ["C", 0.8333, 0.0, 0.3493], ["C", 0.6667, 0.1667, 0.3493], ["C", 0.8333, 0.5, 0.3493], ["C", 0.0, 0.8333, 0.3493], ["C", 0.0, 0.3333, 0.3493], ["H", 0.1667, 0.6667, 0.3269], ["H", 0.3333, 0.0, 0.3269], ["H", 0.1667, 0.1667, 0.3269], ["H", 0.3333, 0.5, 0.3269], ["H", 0.5, 0.8333, 0.3269], ["H", 0.5, 0.3333, 0.3269], ["H", 0.6667, 0.6667, 0.3269], ["H", 0.8333, 0.0, 0.3269], ["H", 0.6667, 0.1667, 0.3269], ["H", 0.8333, 0.5, 0.3269], ["H", 0.0, 0.8333, 0.3269], ["H", 0.0, 0.3333, 0.3269], ["Si", 0.0046, 0.5052, 0.0007], ["Si", 0.1672, 0.8382, 0.9997], ["Si", 0.9954, 0.9998, 0.0], ["Si", 0.1619, 0.3289, 0.997], ["Si", 0.338, 0.6709, 0.9983], ["Si", 0.3358, 0.1672, 0.0001], ["Si", 0.5001, 0.4936, 0.0001], ["Si", 0.6632, 0.8339, 0.0019], ["Si", 0.5016, 0.0023, 0.0001], ["Si", 0.6669, 0.3356, 0.0029], ["Si", 0.8308, 0.6695, 0.0007], ["Si", 0.8272, 0.1744, 0.9982], ["C", 0.1699, 0.6717, 0.0125], ["C", 0.333, 0.0009, 0.0131], ["C", 0.1654, 0.1649, 0.0116], ["C", 0.3317, 0.4975, 0.0111], ["C", 0.4998, 0.8348, 0.0138], ["C", 0.4994, 0.3316, 0.0148], ["C", 0.6636, 0.6654, 0.0136], ["C", 0.8315, 0.006, 0.0123], ["C", 0.6664, 0.1699, 0.0142], ["C", 0.8357, 0.5045, 0.0128], ["C", 0.9985, 0.8349, 0.0131], ["C", 0.9989, 0.3346, 0.0119], ["Si", 0.1679, 0.6679, 0.0522], ["Si", 0.3333, 0.0, 0.0525], ["Si", 0.1664, 0.1662, 0.052], ["Si", 0.3327, 0.4993, 0.0515], ["Si", 0.4996, 0.8332, 0.0527], ["Si", 0.4993, 0.3325, 0.0534], ["Si", 0.6654, 0.6659, 0.0529], ["Si", 0.8331, 0.0021, 0.0523], ["Si", 0.6668, 0.1668, 0.053], ["Si", 0.8341, 0.5012, 0.0528], ["Si", 0.9999, 0.8337, 0.0526], ["Si", 0.9998, 0.333, 0.0519], ["C", 0.1667, 0.5, 0.0657], ["C", 0.3333, 0.8333, 0.0657], ["C", 0.1667, 1.0, 0.0657], ["C", 0.3333, 0.3333, 0.0657], ["C", 0.5, 0.6667, 0.0657], ["C", 0.5, 0.1667, 0.0657], ["C", 0.6667, 0.5, 0.0657], ["C", 0.8333, 0.8333, 0.0657], ["C", 0.6667, 1.0, 0.0657], ["C", 0.8333, 0.3333, 0.0657], ["C", 0.0, 0.6667, 0.0657], ["C", 0.0, 0.1667, 0.0657], ["Si", 0.1667, 0.5, 0.1053], ["Si", 0.3333, 0.8333, 0.1053], ["Si", 0.1667, 1.0, 0.1053], ["Si", 0.3333, 0.3333, 0.1053], ["Si", 0.5, 0.6667, 0.1053], ["Si", 0.5, 0.1667, 0.1053], ["Si", 0.6667, 0.5, 0.1053], ["Si", 0.8333, 0.8333, 0.1053], ["Si", 0.6667, 1.0, 0.1053], ["Si", 0.8333, 0.3333, 0.1053], ["Si", 0.0, 0.6667, 0.1053], ["Si", 0.0, 0.1667, 0.1053], ["C", 0.1667, 0.6667, 0.1185], ["C", 0.3333, 0.0, 0.1185], ["C", 0.1667, 0.1667, 0.1185], ["C", 0.3333, 0.5, 0.1185], ["C", 0.5, 0.8333, 0.1185], ["C", 0.5, 0.3333, 0.1185], ["C", 0.6667, 0.6667, 0.1185], ["C", 0.8333, 0.0, 0.1185], ["C", 0.6667, 0.1667, 0.1185], ["C", 0.8333, 0.5, 0.1185], ["C", 0.0, 0.8333, 0.1185], ["C", 0.0, 0.3333, 0.1185], ["Si", 0.1667, 0.6667, 0.158], ["Si", 0.3333, 0.0, 0.158], ["Si", 0.1667, 0.1667, 0.158], ["Si", 0.3333, 0.5, 0.158], ["Si", 0.5, 0.8333, 0.158], ["Si", 0.5, 0.3333, 0.158], ["Si", 0.6667, 0.6667, 0.158], ["Si", 0.8333, 0.0, 0.158], ["Si", 0.6667, 0.1667, 0.158], ["Si", 0.8333, 0.5, 0.158], ["Si", 0.0, 0.8333, 0.158], ["Si", 0.0, 0.3333, 0.158], ["C", 1.0, 0.5, 0.171], ["C", 0.1667, 0.8333, 0.171], ["C", 0.0, 0.0, 0.171], ["C", 0.1667, 0.3333, 0.171], ["C", 0.3333, 0.6667, 0.171], ["C", 0.3333, 0.1667, 0.171], ["C", 0.5, 0.5, 0.171], ["C", 0.6667, 0.8333, 0.171], ["C", 0.5, 1.0, 0.171], ["C", 0.6667, 0.3333, 0.171], ["C", 0.8333, 0.6667, 0.171], ["C", 0.8333, 0.1667, 0.171], ["Si", 1.0, 0.5, 0.2106], ["Si", 0.1667, 0.8333, 0.2106], ["Si", 0.0, 0.0, 0.2106], ["Si", 0.1667, 0.3333, 0.2106], ["Si", 0.3333, 0.6667, 0.2106], ["Si", 0.3333, 0.1667, 0.2106], ["Si", 0.5, 0.5, 0.2106], ["Si", 0.6667, 0.8333, 0.2106], ["Si", 0.5, 1.0, 0.2106], ["Si", 0.6667, 0.3333, 0.2106], ["Si", 0.8333, 0.6667, 0.2106], ["Si", 0.8333, 0.1667, 0.2106], ["C", 0.1667, 0.6667, 0.2238], ["C", 0.3333, 0.0, 0.2238], ["C", 0.1667, 0.1667, 0.2238], ["C", 0.3333, 0.5, 0.2238], ["C", 0.5, 0.8333, 0.2238], ["C", 0.5, 0.3333, 0.2238], ["C", 0.6667, 0.6667, 0.2238], ["C", 0.8333, 0.0, 0.2238], ["C", 0.6667, 0.1667, 0.2238], ["C", 0.8333, 0.5, 0.2238], ["C", 0.0, 0.8333, 0.2238], ["C", 0.0, 0.3333, 0.2238], ["H", 0.1667, 0.6667, 0.2462], ["H", 0.3333, 0.0, 0.2462], ["H", 0.1667, 0.1667, 0.2462], ["H", 0.3333, 0.5, 0.2462], ["H", 0.5, 0.8333, 0.2462], ["H", 0.5, 0.3333, 0.2462], ["H", 0.6667, 0.6667, 0.2462], ["H", 0.8333, 0.0, 0.2462], ["H", 0.6667, 0.1667, 0.2462], ["H", 0.8333, 0.5, 0.2462], ["H", 0.0, 0.8333, 0.2462], ["H", 0.0, 0.3333, 0.2462], ["O", 0.7975, 0.1736, 0.6097], ["O", 0.1439, 0.5847, 0.7414], ["O", 0.8439, 0.7232, 0.7055], ["O", 0.1747, 0.3096, 0.6073], ["O", 0.0002, 0.6821, 0.926], ["O", 0.8389, 0.8021, 0.7576], ["Sr", 0.7794, 0.1805, 0.7712], ["Si", 0.7207, 0.2374, 0.9397], ["O", 0.8333, 0.5034, 0.6532], ["Si", 0.8463, 0.5126, 0.6204], ["O", 0.2226, 0.3679, 0.7852], ["O", 0.9636, 0.9763, 0.9651], ["Si", 0.8176, 0.8299, 0.9532], ["O", 0.6064, 0.965, 0.8008], ["O", 0.1481, 0.3094, 0.9633], ["O", 0.608, 0.7237, 0.7259], ["O", 0.9552, 0.2355, 0.8137], ["Si", 0.7564, 0.1817, 0.8783], ["O", 0.2379, 0.9716, 0.8145], ["Sr", 0.3345, 0.2135, 0.7945], ["Sr", 0.3947, 0.5837, 0.8538], ["O", 0.1649, 0.3897, 0.8385], ["O", 0.4902, 0.5016, 0.6062], ["Si", 0.5076, 0.3026, 0.9498], ["Sr", 0.1419, 0.9274, 0.8615], ["Si", 0.0206, 0.2261, 0.8462], ["O", 0.3556, 0.6825, 0.9651], ["Sr", 0.3071, 0.9091, 0.6489], ["O", 0.6223, 0.7822, 0.6088], ["O", 0.125, 0.5352, 0.9155], ["Si", 0.0895, 0.8724, 0.7984], ["O", 0.128, 0.964, 0.9149], ["O", 0.1261, 0.4455, 0.6654], ["O", 0.5412, 0.3324, 0.7031], ["O", 0.0976, 0.7555, 0.7767], ["O", 0.4241, 0.2231, 0.8692], ["O", 0.3322, 0.4718, 0.6987], ["O", 0.4447, 0.5977, 0.6517], ["O", 0.1658, 0.7079, 0.8699], ["Sr", 0.9619, 0.1888, 0.6527], ["Sr", 0.7483, 0.5861, 0.9065], ["Si", 0.4748, 0.7874, 0.8009], ["O", 0.3188, 0.7135, 0.679], ["O", 0.0142, 0.515, 0.9666], ["O", 0.0879, 0.5168, 0.7958], ["Sr", 0.0476, 0.1366, 0.9202], ["O", 0.5156, 0.1127, 0.8312], ["Si", 0.423, 0.3523, 0.8884], ["O", 0.9534, 0.7871, 0.8188], ["O", 0.8363, 0.4019, 0.9252], ["O", 0.7389, 0.1388, 0.9114], ["O", 0.2765, 0.8269, 0.919], ["O", 0.9812, 0.5019, 0.6067], ["Si", 0.2928, 0.5511, 0.6743], ["Si", 0.9677, 0.9744, 0.753], ["O", 0.9256, 0.2497, 0.8705], ["O", 0.0805, 0.997, 0.7782], ["Sr", 0.2707, 0.2227, 0.7044], ["Si", 0.5573, 0.989, 0.8331], ["O", 0.3593, 0.1828, 0.9657], ["Si", 0.5683, 0.3538, 0.7365], ["O", 0.519, 0.0128, 0.9674], ["O", 0.4314, 0.8172, 0.8334], ["O", 0.1771, 0.8349, 0.608], ["O", 0.6664, 0.0304, 0.8596], ["O", 0.3424, 0.7405, 0.7792], ["O", 0.3309, 0.172, 0.6058], ["Si", 0.1463, 0.8479, 0.9322], ["O", 0.2655, 0.331, 0.8929], ["Sr", 0.559, 0.3701, 0.6535], ["O", 0.9123, 0.9645, 0.678], ["Sr", 0.5294, 0.8808, 0.9317], ["O", 0.8105, 0.1953, 0.9633], ["O", 0.0479, 0.0993, 0.8537], ["O", 0.4109, 0.32, 0.7492], ["Sr", 0.041, 0.6011, 0.6916], ["O", 0.3396, 0.6497, 0.6061], ["O", 0.6956, 0.0185, 0.6525], ["Si", 0.4726, 0.635, 0.6189], ["O", 0.0547, 0.9787, 0.7239], ["O", 0.5269, 0.6722, 0.8022], ["O", 0.6799, 0.5328, 0.7455], ["O", 0.6385, 0.272, 0.7525], ["O", 0.664, 0.3403, 0.9678], ["Sr", 0.3706, 0.5427, 0.7464], ["O", 0.0382, 0.0341, 0.6088], ["Si", 0.9962, 0.5304, 0.9343], ["Sr", 0.642, 0.8189, 0.6793], ["O", 0.677, 0.8313, 0.9671], ["O", 0.5826, 0.3773, 0.824], ["O", 0.544, 0.5041, 0.8746], ["O", 0.8387, 0.6508, 0.6067], ["O", 0.517, 0.9865, 0.6066], ["Si", 0.1932, 0.1739, 0.6202], ["O", 0.6936, 0.3726, 0.6064], ["O", 0.3846, 0.6839, 0.8968], ["O", 0.5596, 0.2024, 0.9294], ["O", 0.2147, 0.1894, 0.6529], ["O", 0.5563, 0.1552, 0.6463], ["Si", 0.1141, 0.3845, 0.8051], ["O", 0.5101, 0.4625, 0.9664], ["O", 0.163, 0.8552, 0.9657], ["O", 0.8225, 0.6891, 0.966], ["O", 0.6998, 0.2918, 0.8679], ["O", 0.9107, 0.0846, 0.7513], ["Si", 0.7364, 0.6936, 0.7325], ["Sr", 0.3323, 0.4953, 0.9361], ["Si", 0.2352, 0.6888, 0.8972], ["O", 0.4917, 0.3785, 0.9204], ["Si", 0.9824, 0.8839, 0.6943], ["O", 0.1026, 0.8544, 0.681], ["Sr", 0.7279, 0.6119, 0.7999], ["Si", 0.5615, 0.2652, 0.8478], ["O", 0.7976, 0.8261, 0.9204], ["Si", 0.162, 0.6491, 0.7719], ["Si", 0.642, 0.0908, 0.6299]]}, "definitions": "The barrier for holes is the channel's valence edge less the insulator's, and that for electrons is the insulator's conduction edge less the channel's. By our own rule, the glass's valence edge passes over one filled level for every 20 anions, which in oxides usually puts it 0.2 to 0.7 eV under the highest, and with nitrogen can put it further. Its conduction edge passes over up to as many empty levels that are spread over fewer than ten atoms.", "run_times": ["r²SCAN and HSE06 on the channel's crystal (8 atoms): 8 s on 16 vCPUs (Intel Xeon).", "melt, quench and vibrations of the glass with PET-MAD, 6 runs (112 atoms): 1,061 to 1,990 s each on 4 vCPUs (AMD EPYC, Intel Xeon).", "r²SCAN relaxation of the glass in the DFT code, 6 runs (112 atoms): 178 to 519 s each on 16 vCPUs (AMD EPYC, Intel Xeon).", "levels of the glass in the DFT code, once with HSE06 and twice with dielectric-dependent PBE0, 6 runs (112 atoms): 252 to 807 s each on 16 vCPUs (AMD EPYC).", "melt and quench of the insulator on the channel with PET-MAD, 10 runs (284 atoms): 754 to 1,979 s each on 16 vCPUs (AMD EPYC, Intel Xeon).", "r²SCAN relaxation of the stack in the DFT code, 10 runs (380 atoms): 244 to 595 s each on 16 vCPUs (AMD EPYC, Intel Xeon)."]}